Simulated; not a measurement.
{"formula": "Rh2SiSb", "space_group": "Pmn2_1", "property": "plasma frequency and Fermi velocity", "method": {"name": "r²SCAN", "program": "The DFT code and BoltzTraP2 26.3.1", "known_error": "In our tests on 28 metals, its plasma frequencies missed the measured ones by 13% in the median and were mostly too high, most of all in the magnets Fe and FeSn, at 1.7 and 2.6 times the measured."}, "notes": ["BoltzTraP2 interpolated the bands from 270 irreducible k-points. The sums over the Fermi surface are at 300 K, without spin–orbit coupling. The plasma frequency is Drude's, unscreened. All electrons are taken to have one mean free path λ, which isn't calculated. Correlations that make electrons heavier are left out."], "structure": {"cell": {"a": 3.627, "b": 5.701, "c": 6.279}, "sites": [["Rh", "2a", 0, 0.2307, 0], ["Rh", "2a", 0, 0.7639, 0.1085], ["Si", "2a", 0, 0.0518, 0.3931], ["Sb", "2a", 0, 0.567, 0.7276]], "relaxed_in": "r²SCAN", "starting_structure": "a calculated one from the Open Quantum Materials Database"}, "values": {"plasma_frequency_eV": 3.68, "rms_fermi_velocity_1e5_m_per_s": 6.39, "resistivity_times_mean_free_path_1e-16_ohm_m2": 25.2, "lowest_plasma_frequency_eV": 2.64, "highest_plasma_frequency_eV": 4.95, "resistivity_times_mean_free_path_along_best_axis_1e-16_ohm_m2": 14.9, "resistivity_times_mean_free_path_along_worst_axis_1e-16_ohm_m2": 46.0}, "ground_state": {"method": "r²SCAN", "program": "dft", "energy_above_hull_meV_per_atom": 93, "magnetic_order": "none"}, "notes_on_the_results": {"notes": ["The plasma frequency is 4.95 eV along a, 3.01 along c and 2.64 along b, with a root mean square of 3.68. On their own k-mesh, these sums have 0.21 states per eV and atom at the Fermi level.", "The resistivity times λ is 14.9 × 10⁻¹⁶ Ω m² along a, 33.0 along c and 46.0 along b, with a harmonic mean of 25.2."]}, "run_times": {"this_property": ["r²SCAN single point with band energies (8 atoms, 350 k-points, bands at 105 k-points): 41 s on 4 vCPUs (Intel Xeon).", "r²SCAN single point with band energies, 2 runs (8 atoms, 350 k-points): 22 s (bands at 320 k-points) and 23 s (bands at 270 k-points) on 16 vCPUs (Intel Xeon).", "BoltzTraP2, band interpolation and Boltzmann transport, 2 runs (8 atoms, 5 bands): 3 s (105 irreducible k-points) and 4 s (270 irreducible k-points) on 4 vCPUs (AMD EPYC).", "Together these used 15 vCPU-minutes."]}}